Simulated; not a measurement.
{"formula": "La2Ni3IrAs4", "space_group": "P-4m2", "property": "relaxed structure and formation energy", "method": {"name": "r²SCAN", "program": "dft", "known_error": "On magnetic metals in our tests, it missed measured formation enthalpies by 0.08 eV per atom and volumes by 2% on average. Its competing phases and elements may have used any of our builds. Put on one zero, their energies agreed within 0.13 meV per atom in nine of ten, but about one magnetic run in fifty ended in another state."}, "notes": ["A learned potential took the relaxation's first steps, and DFT finished it. No distortion of lower symmetry was looked for, except any that an order of spins or orbitals brings, so the crystal may be unstable against one.", "In our tests the cohesive energies of 22 transition metals missed by 0.4 eV per atom on average, and a compound carries its elements' errors in proportion.", "The states at the Fermi level are averaged over about 0.1 eV.", "A label such as Ni1 counts that element's sites, in the structure's order.", "The formation energy is relative to double hcp La, ferromagnetic fcc Ni, fcc Ir and black As (not its usual form).", "Our list of phases has no other structure of this formula, so none was compared.", "r²SCAN can give a metal moments that are too large, or that the real one lacks, and can choose the wrong order."], "caution": "Some of these results are doubtful; see the notes after them.", "structure": {"cell": {"a": 4.257, "c": 9.651}, "sites": [["La", "2g", 0, 0.5, 0.2541], ["Ni", "1a", 0, 0, 0], ["Ni", "2g", 0, 0.5, 0.6124], ["Ir", "1b", 0.5, 0.5, 0], ["As", "1c", 0.5, 0.5, 0.5], ["As", "1d", 0, 0, 0.5], ["As", "2g", 0, 0.5, 0.8615]], "relaxed_in": "r²SCAN", "before_relaxation": {"source": "a calculated one from the Alexandria database", "space_group": "P-4m2", "cell": {"a": 4.274, "c": 9.709}, "sites": [["La", "2g", 0, 0.5, 0.253], ["Ni", "1a", 0, 0, 0], ["Ni", "2g", 0, 0.5, 0.6149], ["Ir", "1b", 0.5, 0.5, 0], ["As", "1c", 0.5, 0.5, 0.5], ["As", "1d", 0, 0, 0.5], ["As", "2g", 0, 0.5, 0.8636]]}}, "values": {"formation_energy_eV_per_atom": -0.892, "energy_above_hull_meV_per_atom": 36, "cohesive_energy_eV_per_atom": 4.93, "band_gap_eV": 0.0, "states_at_fermi_level_per_eV_per_atom": 0.35, "unenhanced_sommerfeld_coefficient_mJ_per_K2_per_mol_of_atoms": 0.82, "density_g_per_cm3": 8.98, "volume_Å3_per_atom": 17.49, "magnetic_order": "ferromagnetic", "kind_of_order_is_decided_in_this_method": false, "net_moment_μB_per_formula_unit": 1.25, "formation_energy_with_spin_orbit_eV_per_atom": -0.889, "band_gap_with_spin_orbit_eV": 0.0, "states_at_fermi_level_with_spin_orbit_per_eV_per_atom": 0.37, "dimensions_of_bonding": 3, "is_polar": false, "nearest_neighbours_Å": {"Ni–As": 2.39, "Ir–As": 2.51, "La–As": 3.19}, "neighbours": {"La": "8 As (4 at 3.19 and 4 at 3.21 Å), 7 Ni (2 at 3.25, 4 at 3.27 and 1 at 3.46 Å) and 2 Ir at 3.25 Å [1 more As at 3.79 Å]", "Ni1": "4 As at 2.51 Å, 4 Ir at 3.01 Å and 4 La at 3.25 Å [NiAs₄ tetrahedron, angles 106 to 116°]", "Ni2": "5 As (4 at 2.39 and 1 at 2.40 Å) and 5 La (4 at 3.27 and 1 at 3.46 Å) [distorted NiAs₅ square pyramid]", "Ir": "4 As at 2.51 Å, 4 Ni at 3.01 Å and 4 La at 3.25 Å [IrAs₄ tetrahedron, angles 106 to 116°]", "As1 and As2": "4 Ni at 2.39 Å and 4 La at 3.19 Å", "As3": "3 Ni (1 at 2.40 and 2 at 2.51 Å), 2 Ir at 2.51 Å and 4 La at 3.21 Å"}, "shortest_distances_of_other_pairs_Å": {"Ni–Ni": 3.71}, "lowest_mixture_of_other_formulas": [{"formula": "LaNi2As2", "space_group": "Pnma", "share_of_atoms": 0.75, "formation_energy_eV_per_atom": -0.936, "structure_is_from": "our own calculations"}, {"formula": "LaAs", "space_group": "Fm-3m", "share_of_atoms": 0.1, "formation_energy_eV_per_atom": -1.838, "structure_is_from": "the Materials Project"}, {"formula": "IrAs2", "space_group": "P2_1/c", "share_of_atoms": 0.075, "formation_energy_eV_per_atom": -0.555, "structure_is_from": "the Materials Project"}, {"formula": "Ir", "share_of_atoms": 0.075}], "energy_above_that_mixture_meV_per_atom": 36}, "notes_on_the_results": {"notes": ["The values with spin–orbit coupling rest on a further run, with no atom moved and the spins started along c. All the others leave it out. The coupling's change in the states at the Fermi level is only rough, above all near a band's edge, since its tetrahedra aren't corrected for the bands' curvature.", "The hull is built from a list of measured and predicted phases of these elements, in the same method. Most of those were relaxed by a learned potential and then loosely by DFT, which in a few left the potential's cell as it was. Where a further search of such a phase's structure and magnetic order ended lower and lowers the hull, that result counts.", "Through its 8 As, La shares faces with 4 La and 5 Ni, edges with 4 La, 2 Ni and 2 Ir, and corners with 4 La, 8 Ni and 4 Ir. Through its 4 As, Ni1 shares edges with 4 La and 4 Ir, and corners with 8 La and 8 Ni (Ni–As–Ni 116 to 122°). Through its 5 As, Ni2 shares faces with 5 La, edges with 4 Ni, and corners with 4 La, 6 Ni (Ni–As–Ni 122 to 126°) and 2 Ir. Through its 4 As, Ir shares edges with 4 La and 4 Ni, and corners with 8 La, 4 Ni and 4 Ir (Ir–As–Ir 116°).", "The magnetic order is undecided, since the lowest states are too close to rank with confidence."]}, "run_times": {"relaxation_and_ground_state": ["The learned potential PET-OMat, first guess at the structure, which DFT may not use (10 atoms): 11 s on 4 vCPUs (AMD EPYC).", "r²SCAN single point, 11 runs: from 14 s (10 atoms, 196 k-points, light settings) to 96 s (20 atoms, 98 k-points, spin-polarised, light settings) on 4 vCPUs (AMD EPYC), summing to 7.0 min.", "r²SCAN single point, 10 runs (spin-polarised): from 32 s (40 atoms, 72 k-points, light settings) to 2.5 min (40 atoms, 128 k-points) on 16 vCPUs, summing to 10 min.", "r²SCAN relaxation, 8 runs (spin-polarised): from 20 s (10 atoms, 216 k-points, 5 steps) to 4.4 min (40 atoms, 128 k-points, 4 steps) on 16 vCPUs (AMD EPYC), summing to 15 min.", "r²SCAN single point with band energies (10 atoms, 512 k-points, bands at 126 k-points, spin-polarised): 26 s on 16 vCPUs (AMD EPYC).", "r²SCAN single point with density of states (10 atoms, 147 k-points, 1,176-point k-mesh for the density of states, spin-polarised): 21 s on 16 vCPUs (AMD EPYC).", "r²SCAN+SOC single point with density of states (10 atoms, 147 k-points, 1,176-point k-mesh for the density of states): 55 s on 16 vCPUs (AMD EPYC).", "Together these used 7.7 vCPU-hours."]}}